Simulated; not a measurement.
{"formula": "K5AmO5", "space_group": "C2/m", "property": "refractive index and optical absorption", "method": {"name": "r²SCAN by independent particles, moved to HSE06's gap, without excitons, local fields, phonons or spin–orbit coupling", "program": "dft", "known_error": "We have no test on magnets, and in our tests on 54 other crystals with direct gaps over 1.2 eV, it missed the refractive index measured below the gap by 3% on average."}, "notes": ["Spin–orbit coupling, which is left out, splits a partly filled f shell, and may change the gap and this spectrum markedly.", "The onsets share the error of HSE06's gap. We have no test on such magnets, and in our tests on four magnetic dioxides of actinides HSE06 missed the measured gap by 0.3 eV on average.", "The remaining notes are on the crystal's structure and ground state.", "Nearly all the compounds of Am from which the hull is built are copies of like elements' compounds, so a missing competing phase is likelier than usual.", "A partly filled 5f shell has several states in r²SCAN, and a calculation can end in one that is up to 0.1 eV per atom above the lowest, with another gap and another ranking of the magnetic orders. In our tests against measurement, r²SCAN bound trivalent americium too weakly, by about 0.8 eV for each Am atom, and tetravalent by 0.4. So it can make americium divalent where it really isn't.", "r²SCAN puts the filled 5f levels of americium too high and the empty ones too low, so the real gap may be much wider than r²SCAN's, as it was by 1.5 to 2 eV in our tests of three dioxides.", "r²SCAN can choose the wrong magnetic order, or give one to a crystal that really has none."], "caution": "Some of these results are doubtful; see the notes after them.", "structure": {"cell": {"a": 12.193, "b": 4.999, "c": 7.247, "beta": 109.66}, "sites": [["K", "2a", 0, 0, 0], ["K", "4i", 0.3049, 0, 0.1903], ["K", "4i", 0.3272, 0, 0.6569], ["Am", "2c", 0, 0, 0.5], ["O", "2d", 0, 0.5, 0.5], ["O", "4i", 0.1261, 0, 0.3654], ["O", "4i", 0.1326, 0, 0.7793]], "relaxed_in": "r²SCAN", "starting_structure": "a guess, made by putting other elements into a known structure and scaling its cell"}, "values": {"refractive_index_at_long_wavelengths": 1.78, "electronic_permittivity": 3.17, "refractive_index_at_589_nm": 1.83, "refractive_index_at_589_nm_by_polarisation": {"along b": 1.81, "at 13° from a": 1.83, "at 33° from c": 1.85}, "birefringence_at_long_wavelengths": 0.056, "birefringence_at_589_nm": 0.045, "abbe_number": null, "onset_of_direct_absorption_at_1_per_μm_eV": 3.47, "onset_above_band_gap_eV": 0.84, "onset_of_direct_absorption_at_10_per_μm_eV": 3.97, "direct_absorption_at_589_nm_per_μm": 0, "efficiency_of_an_ideal_solar_cell_0.5_μm_thick_by_direct_absorption_percent": 1.3}, "ground_state": {"method": "r²SCAN", "program": "dft", "energy_above_hull_meV_per_atom": 13, "magnetic_order": "antiferromagnetic"}, "notes_on_the_results": {"notes": ["Every transition is moved up by 1.83 eV, which makes the least direct gap 2.64 eV, as in HSE06. That is also its band gap, to within 0.02 eV.", "The transition across r²SCAN's least direct gap is forbidden or nearly so: its Kane energy 2|p|²/m is under 0.01 eV. No transition at that point up to 3.0 eV higher has a mean Kane energy of 1 eV.", "Direct absorption that is under 1 per μm, but can still matter in a thick piece, begins at the least direct gap of 2.64 eV.", "Some polarisation reaches 1 per μm at 3.36 eV, and each has done so by 3.89 eV. But they don't all reach it at once until 4.38 eV.", "Up to 10 eV, the mean ε₂, smoothed by 0.1 eV, has 5 peaks, of which the lowest in energy and the most prominent are 1.4 at 4.3 eV, 5.0 at 6.1 eV, 5.2 at 6.6 eV and 2.5 at 8.4 eV.", "The mean index rises by 0.0409 from 656 to 486 nm, for an Abbe number of 20.3, which doesn't count, since the crystal absorbs at or near those wavelengths.", "Sunlight (AM1.5G) offers 4.8 mA/cm² above the band gap of 2.63 eV, of which a film 500 nm thick on a mirror, with no reflection at its front, absorbs 0.6. With only the radiative loss of a perfect absorber with that gap, a film's efficiency would be 1.3%. That is as uncertain as the absorption near the edge.", "The shift exceeds the gap that it corrects, so the strength of the absorption near the edge is uncertain. Where that absorption is strong, the index is uncertain too, even at long wavelengths. In a magnet one shift for all transitions is crude, and those within an ion's own shell, which colour many such crystals, are missing. With Am, spin–orbit coupling could lower the edge by anything from almost nothing to about 1.2 eV, and no value from this spectrum is corrected for that. If p, d or f levels of Am form a band edge, spin–orbit coupling mixes them, which can brighten a weak or forbidden transition, though not one that parity forbids, and can shrink the spread between polarisations. r²SCAN misplaces the f levels of Am, so the transitions from or to them are unreliable.", "The remaining notes are on the crystal's structure and ground state.", "The ground state's moments on americium are the spins alone, without the orbital moments that spin–orbit coupling brings. The real moments on americium, and their order, may be quite different, or they may vanish."]}, "run_times": {"this_property": ["HSE06 single point with band energies (22 atoms, 24 k-points, bands at 4 k-points, spin-polarised): 20 min on 16 vCPUs (Intel Xeon).", "PBEsol+U single point, 2 runs (22 atoms, 8 k-points, spin-polarised): 29 to 44 s each on 4 vCPUs (Intel Xeon).", "PBEsol+U search for the lowest filling of the orbitals (22 atoms, 8 k-points, spin-polarised, light settings): 2.4 min on 4 vCPUs (Intel Xeon).", "HSE06 single point (22 atoms, 24 k-points, spin-polarised): 12 min on 16 vCPUs (Intel Xeon).", "r²SCAN single point with independent-particle optics, 2 runs (22 atoms, 120 k-points, spin-polarised): 2.9 min (1 k-point for the optics, 55 empty bands) and 38 min (106 empty bands, k·p interpolation between the k-points) on 16 vCPUs (Intel Xeon).", "Together these used 20 vCPU-hours."]}}